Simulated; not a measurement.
{"formula": "Na2Cu(NO3)4", "space_group": "P2_1/c", "property": "phonon spectrum", "method": {"name": "harmonic phonons by finite displacements in r²SCAN", "program": "The DFT code for the forces and phonopy 4.13 for the interpolation, with our own scripts for the force constants and sums", "known_error": "In our tests of r²SCAN on magnetic insulators, mostly with a U, the highest optical frequency at Γ, without any longitudinal shift, was typically 1% from the measured one and at worst 35% (17 crystals), and the entropy, which lacks the spins' part, up to 22% too low (4)."}, "notes": ["The force constants are from frozen waves at 8 distinct wavevectors, on a superlattice that is at least 13 Å across.", "The LO–TO splitting is from Born charges and ε∞ found by perturbation theory with PBEsol+U, on the crystal as relaxed in PBEsol+U, with a U of 7 eV on Cu, so the longitudinal modes and the highest frequency are less sure than the rest.", "The optical frequencies at Γ are without the shift of the longitudinal modes.", "The sums over the modes are given whether or not the crystal survives to each temperature, and leave out anharmonicity, thermal expansion and the spins' part.", "An instability between the calculated wavevectors could be missed, as could a weak one to a uniform strain.", "The Debye temperature is that of a Debye spectrum with the same mean frequency, and can lie far from the usual one, which rests on the sound waves.", "The dispersion's lines are in the reciprocal axes of the conventional cell, and run from Γ up to the wave that doubles the primitive cell. A point with * is interpolated, which is least sure for the lowest branches, and can make a real mode imaginary. At ζ = 0 the longitudinal modes have their shift for that direction. Only the lowest and the highest modes are listed, and … stands for the rest.", "Wavevectors q are in the reciprocal axes of the conventional cell.", "The remaining notes are on the crystal's structure and ground state.", "r²SCAN can choose the wrong magnetic order, or give one to a crystal that really has none."], "caution": "The crystal's structure or ground state is in some doubt; see the notes after the results.", "structure": {"cell": {"a": 6.989, "b": 7.705, "c": 8.946, "beta": 91.17}, "sites": [["Na", "4e", 0.2784, 0.0638, 0.3855], ["Cu", "2a", 0, 0, 0], ["N", "4e", 0.1428, 0.1019, 0.7276], ["N", "4e", 0.3043, 0.7118, 0.5608], ["O", "4e", 0.0466, 0.5251, 0.1886], ["O", "4e", 0.1494, 0.1453, 0.8675], ["O", "4e", 0.1678, 0.6992, 0.4626], ["O", "4e", 0.2348, 0.1916, 0.6411], ["O", "4e", 0.3252, 0.5971, 0.6554], ["O", "4e", 0.4083, 0.6588, 0.0535]], "relaxed_in": "r²SCAN", "starting_structure": "a calculated one from the Materials Project"}, "values": {"has_imaginary_modes": false, "highest_frequency_cm-1": 1559, "optical_frequencies_at_gamma_cm-1": [55, 60, 61, 64, 71, 72, 79, 79, 80, 80, 83, 83, 83, 88, 88, 94, 99, 102, 103, 106, 111, 115, 118, 121, 126, 129, 136, 138, 138, 142, 145, 152, 153, 154, 157, 162, 167, 168, 173, 175, 180, 181, 182, 194, 198, 208, 212, 212, 220, 225, 229, 236, 243, 245, 246, 246, 258, 309, 310, 349, 351, 355, 362, 717, 717, 717, 718, 718, 720, 725, 725, 758, 758, 774, 775, 775, 776, 779, 781, 800, 801, 801, 801, 808, 809, 809, 810, 1056, 1057, 1058, 1061, 1069, 1071, 1071, 1072, 1315, 1315, 1317, 1326, 1344, 1353, 1365, 1397, 1494, 1498, 1507, 1512, 1516, 1524, 1536, 1540], "highest_longitudinal_frequency_at_gamma_cm-1": 1558, "frequencies_at_zone_boundary_cm-1": {"q = (1/2, 0, 0)": [32, 32, 43, 54, 60, 60, 68, 69, 69, 74, 76, 79, 81, 83, 84, 86, 88, 91, 91, 93, 96, 103, 109, 113, 116, 118, 123, 126, 134, 134, 134, 143, 149, 150, 152, 155, 158, 160, 160, 162, 169, 171, 172, 178, 180, 182, 187, 197, 204, 207, 218, 227, 230, 234, 237, 242, 243, 246, 257, 259, 308, 312, 352, 355, 357, 367, 717, 717, 718, 718, 718, 720, 726, 726, 757, 758, 774, 775, 776, 776, 779, 781, 800, 800, 800, 802, 808, 809, 810, 810, 1056, 1056, 1058, 1059, 1071, 1072, 1072, 1072, 1307, 1317, 1320, 1331, 1342, 1361, 1378, 1403, 1494, 1502, 1504, 1506, 1516, 1541, 1541, 1542], "q = (0, 0, 1/2)": [35, 35, 40, 40, 58, 58, 64, 64, 72, 72, 77, 77, 86, 86, 89, 89, 90, 90, 97, 97, 102, 102, 106, 106, 111, 111, 129, 129, 134, 134, 139, 139, 146, 146, 151, 151, 155, 155, 164, 164, 173, 173, 177, 177, 182, 182, 197, 197, 216, 216, 218, 218, 227, 227, 239, 239, 246, 246, 255, 255, 310, 310, 349, 349, 363, 363, 717, 717, 718, 718, 719, 719, 725, 725, 758, 758, 774, 774, 776, 776, 780, 780, 801, 801, 801, 801, 809, 809, 810, 810, 1056, 1056, 1062, 1062, 1071, 1071, 1072, 1072, 1317, 1317, 1333, 1333, 1361, 1361, 1391, 1391, 1504, 1504, 1511, 1511, 1521, 1521, 1536, 1536], "q = (1/2, 0, 1/2)": [37, 37, 52, 52, 64, 64, 67, 67, 70, 70, 76, 76, 80, 80, 86, 86, 95, 95, 98, 98, 101, 101, 103, 103, 117, 117, 126, 126, 129, 129, 138, 138, 147, 147, 155, 155, 160, 160, 162, 162, 166, 166, 174, 174, 180, 180, 195, 195, 208, 208, 223, 223, 234, 234, 241, 241, 244, 244, 256, 256, 309, 309, 356, 356, 361, 361, 717, 717, 718, 718, 719, 719, 725, 725, 758, 758, 775, 775, 776, 776, 780, 780, 800, 800, 802, 802, 809, 809, 809, 809, 1056, 1056, 1060, 1060, 1071, 1071, 1073, 1073, 1309, 1309, 1330, 1330, 1354, 1354, 1396, 1396, 1494, 1494, 1504, 1504, 1529, 1529, 1544, 1544], "q = (0, 1/2, 1/2)": [40, 40, 50, 50, 58, 58, 58, 58, 67, 67, 81, 81, 81, 81, 89, 89, 90, 90, 104, 104, 105, 105, 114, 114, 114, 114, 125, 125, 132, 132, 133, 133, 141, 141, 152, 152, 153, 153, 168, 168, 176, 176, 179, 179, 187, 187, 196, 196, 208, 208, 215, 215, 227, 227, 242, 242, 246, 246, 254, 254, 308, 308, 352, 352, 363, 363, 716, 716, 718, 718, 719, 719, 725, 725, 758, 758, 775, 775, 775, 775, 780, 780, 800, 800, 801, 801, 809, 809, 810, 810, 1057, 1057, 1059, 1059, 1071, 1071, 1072, 1072, 1322, 1322, 1330, 1330, 1347, 1347, 1374, 1374, 1502, 1502, 1506, 1506, 1538, 1538, 1544, 1544], "q = (0, 1/2, 0)": [43, 43, 47, 47, 49, 49, 67, 67, 75, 75, 78, 78, 83, 83, 84, 84, 96, 96, 98, 98, 104, 104, 111, 111, 117, 117, 123, 123, 132, 132, 133, 133, 141, 141, 152, 152, 154, 154, 166, 166, 176, 176, 179, 179, 194, 194, 194, 194, 203, 203, 212, 212, 230, 230, 240, 240, 246, 246, 255, 255, 308, 308, 353, 353, 363, 363, 716, 716, 718, 718, 719, 719, 726, 726, 758, 758, 775, 775, 776, 776, 780, 780, 800, 800, 802, 802, 809, 809, 810, 810, 1057, 1057, 1058, 1058, 1070, 1070, 1072, 1072, 1319, 1319, 1328, 1328, 1341, 1341, 1377, 1377, 1495, 1495, 1510, 1510, 1531, 1531, 1557, 1557], "q = (1/2, 1/2, 1/2)": [44, 44, 54, 54, 57, 57, 66, 66, 75, 75, 75, 75, 82, 82, 85, 85, 90, 90, 92, 92, 101, 101, 116, 116, 117, 117, 124, 124, 129, 129, 138, 138, 143, 143, 150, 150, 153, 153, 165, 165, 165, 165, 175, 175, 183, 183, 195, 195, 220, 220, 224, 224, 230, 230, 243, 243, 243, 243, 255, 255, 308, 308, 352, 352, 360, 360, 717, 717, 717, 717, 719, 719, 725, 725, 758, 758, 774, 774, 776, 776, 780, 780, 800, 800, 802, 802, 809, 809, 809, 809, 1057, 1057, 1059, 1059, 1070, 1070, 1073, 1073, 1319, 1319, 1320, 1320, 1348, 1348, 1386, 1386, 1498, 1498, 1500, 1500, 1530, 1530, 1554, 1554], "q = (1/2, 1/2, 0)": [48, 48, 49, 49, 63, 63, 64, 64, 72, 72, 74, 74, 81, 81, 86, 86, 92, 92, 98, 98, 100, 100, 110, 110, 114, 114, 122, 122, 133, 133, 135, 135, 148, 148, 152, 152, 155, 155, 159, 159, 166, 166, 176, 176, 187, 187, 192, 192, 218, 218, 224, 224, 232, 232, 241, 241, 243, 243, 255, 255, 309, 309, 352, 352, 359, 359, 717, 717, 718, 718, 719, 719, 726, 726, 758, 758, 774, 774, 776, 776, 780, 780, 800, 800, 802, 802, 809, 809, 810, 810, 1057, 1057, 1058, 1058, 1070, 1070, 1073, 1073, 1315, 1315, 1327, 1327, 1338, 1338, 1388, 1388, 1499, 1499, 1501, 1501, 1526, 1526, 1557, 1557]}, "dispersion_cm-1": {"(ζ, 0, 0)": {"ζ = 0": [0, 0, 0, 55, 60, 61, 64, 71, 72, 79, 79, 79, 80, 83, 83, 84, 88, 88, "…", 1512, 1516, 1524, 1540, 1545], "ζ = 1/4*": [20, 25, 42, 45, 62, 64, 64, 69, 74, 76, 76, 79, 80, 82, 83, "…", 1507, 1516, 1533, 1542, 1543], "ζ = 1/2": [32, 32, 43, 54, 60, 60, 68, 69, 69, 74, 76, 79, 81, 83, 84, 86, 88, "…", 1506, 1516, 1541, 1541, 1542]}, "(0, ζ, 0)": {"ζ = 0": [0, 0, 0, 57, 60, 61, 64, 71, 72, 79, 79, 80, 82, 83, 83, 84, 88, 88, "…", 1516, 1524, 1536, 1540, 1558], "ζ = 1/4*": [23, 26, 43, 56, 56, 60, 65, 65, 68, 73, 76, 79, 81, 84, 86, "…", 1520, 1525, 1531, 1550, 1558], "ζ = 1/2": [43, 43, 47, 47, 49, 49, 67, 67, 75, 75, 78, 78, 83, 83, 84, 84, 96, 96, 98, 98, 104, 104, 111, 111, 117, 117, 123, 123, 132, 132, "…", 1377, 1377, 1495, 1495, 1510, 1510, 1531, 1531, 1557, 1557]}, "(0, 0, ζ)": {"ζ = 0": [0, 0, 0, 55, 60, 61, 64, 71, 72, 79, 79, 80, 80, 83, 83, 84, 88, 88, "…", 1512, 1516, 1524, 1536, 1540], "ζ = 1/4*": [17, 22, 39, 49, 52, 59, 65, 66, 73, 77, 77, 78, 83, 84, 85, "…", 1512, 1517, 1524, 1536, 1538], "ζ = 1/2": [35, 35, 40, 40, 58, 58, 64, 64, 72, 72, 77, 77, 86, 86, 89, 89, 90, 90, 97, 97, 102, 102, 106, 106, 111, 111, 129, 129, 134, 134, "…", 1391, 1391, 1504, 1504, 1511, 1511, 1521, 1521, 1536, 1536]}}, "density_of_states": {"bin_width_cm-1": 100, "percent_of_modes": [18, 24, 11, 5, 0, 0, 0, 14, 7, 0, 7, 0, 0, 7, 1, 6]}, "mean_frequency_cm-1": 528, "mean_frequency_by_element_cm-1": {"Na": 160, "Cu": 201, "N": 938, "O": 480}, "debye_temperature_of_the_mean_frequency_K": 1013, "widest_gap_cm-1": 341, "branch_groups": [{"branches": 60, "range_cm-1": [0, 259], "kinetic_energy_percent": {"O": 65, "Na": 20}}, {"branches": 2, "range_cm-1": [307, 312], "kinetic_energy_percent": {"O": 83, "N": 13}}, {"branches": 4, "range_cm-1": [349, 375], "kinetic_energy_percent": {"Cu": 46, "O": 45}}, {"branches": 8, "range_cm-1": [716, 726], "kinetic_energy_percent": {"O": 94}}, {"branches": 2, "range_cm-1": [757, 758], "kinetic_energy_percent": {"O": 93}}, {"branches": 6, "range_cm-1": [774, 781], "kinetic_energy_percent": {"O": 92}}, {"branches": 4, "range_cm-1": [800, 802], "kinetic_energy_percent": {"N": 77, "O": 23}}, {"branches": 4, "range_cm-1": [808, 810], "kinetic_energy_percent": {"N": 74, "O": 26}}, {"branches": 8, "range_cm-1": [1056, 1074], "kinetic_energy_percent": {"O": 92}}, {"branches": 8, "range_cm-1": [1307, 1403], "kinetic_energy_percent": {"N": 64, "O": 36}}, {"branches": 8, "range_cm-1": [1493, 1559], "kinetic_energy_percent": {"N": 70, "O": 30}}], "zero_point_energy_meV_per_atom": 98.2, "vibrational_free_energy_meV_per_atom": {"50 K": 98, "100 K": 95, "200 K": 83, "298 K": 63, "600 K": -26, "1000 K": -194}, "vibrational_entropy_J_per_K_mol_atoms": {"50 K": 2.7, "100 K": 7.8, "200 K": 15.8, "298 K": 21.7, "600 K": 34.5, "1000 K": 45.8}, "isochoric_heat_capacity_J_per_K_mol_atoms": {"50 K": 5.0, "100 K": 9.6, "200 K": 13.5, "298 K": 15.9, "600 K": 20.7, "1000 K": 23.0}, "isochoric_specific_heat_at_298_K_J_per_g_K": 0.847, "mean_on_site_force_constant_N_per_m": {"Na": 40, "Cu": 221, "N": 949, "O": 392}, "rms_displacement_along_one_axis_at_298_K_Å": {"Na": 0.165, "Cu": 0.131, "N": 0.14, "O": 0.172}, "rms_displacement_along_one_axis_at_0_K_Å": {"Na": 0.075, "Cu": 0.049, "N": 0.061, "O": 0.077}, "rms_displacement_by_axis_at_298_K_Å": {"Na": {"a": 0.153, "b": 0.159, "c": 0.183}, "Cu": {"a": 0.142, "b": 0.128, "c": 0.122}, "N": {"a": 0.142, "b": 0.132, "c": 0.144}, "O": {"a": 0.179, "b": 0.162, "c": 0.175}}}, "ground_state": {"method": "r²SCAN", "program": "dft", "energy_above_hull_meV_per_atom": 0, "magnetic_order": "ferromagnetic", "kind_of_order_is_decided_in_this_method": false}, "notes_on_the_results": {"notes": ["The zone's boundary is listed only where a wave doubles the cell. The softest mode there has 47% of its kinetic energy on O, 25% on Cu, 16% on Na and 12% on N.", "The forces are those of its calculated ferromagnetic order at 0 K.", "The remaining notes are on the crystal's structure and ground state.", "The magnetic order is undecided, since the lowest states are too close to rank with confidence.", "The gap depends on the order: in r²SCAN and on the same k-points, another state, with opposed spins and no net moment, has a gap that is 0.05 eV wider.", "Without a U, the gap in r²SCAN of a compound with moments on an open d shell can be several times too narrow."]}, "run_times": {"this_property": ["r²SCAN single point, 267 runs (spin-polarised): from 33 s (38 atoms, 64 k-points) to 4.9 min (76 atoms, 32 k-points) on 16 vCPUs, summing to 6.8 h.", "PBEsol+U single point, 3 runs (38 atoms, spin-polarised): from 7 s (24 k-points) to 26 s (90 k-points) on 16 vCPUs (AMD EPYC), summing to 44 s.", "PBEsol+U search for the lowest filling of the orbitals (38 atoms, 8 k-points, spin-polarised, light settings): 25 s on 4 vCPUs (Intel Xeon).", "PBEsol+U relaxation (38 atoms, 24 k-points, spin-polarised, 8 steps): 26 s on 16 vCPUs (AMD EPYC).", "PBEsol+U single point with band energies, 3 runs (38 atoms, 90 k-points, spin-polarised): from 26 s (bands at 17 k-points) to 50 s (bands at 72 k-points) on 16 vCPUs (AMD EPYC), summing to 1.9 min.", "PBEsol+U DFPT permittivity and Born charges with their ground state (38 atoms, 36 k-points, further k-points of its own for the field's response, spin-polarised): 2.0 min on 16 vCPUs (AMD EPYC).", "phonopy, phonon spectrum and thermal properties from given force constants (38 atoms): 13 s on 4 vCPUs (AMD EPYC).", "phonopy, phonon density of states from given force constants (38 atoms): 5 s on 4 vCPUs (AMD EPYC).", "phonopy, phonon dispersion from given force constants (38 atoms): 2 s on 4 vCPUs (AMD EPYC).", "Together these used 110 vCPU-hours."]}}